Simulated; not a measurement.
{"formula": "Sn2B2O5", "space_group": "P1", "property": "second-order optical susceptibility", "method": {"name": "r²SCAN perturbation theory to third order, for the electrons at low frequency with the ions held", "program": "The DFT code, with our own scripts for the figures over directions", "known_error": "In our tests on 17 crystals with gaps over 1.5 eV in r²SCAN, a main entry was typically 15% from the one measured with infrared light and at worst 3 times it, in NaNO₂, and small entries were far rougher."}, "notes": ["The response has local fields but no excitons, and keeps r²SCAN's own gap, which is about 2.6 eV on its k-mesh, though a mesh can miss the band edges.", "d is half of χ⁽²⁾, in Voigt's notation with x along a and y in the plane of a and b. Symmetry, and Kleinman's at low frequency, gives the entries that aren't listed, and all change sign in the inverted crystal.", "A powder's d is Kurtz and Perry's root mean square over orientations, which ignores phase matching. The largest d is a size, without its sign.", "Where a cation has a lone pair, as Pb, Bi and Sn can, r²SCAN can greatly overstate the polar distortion, as it did in PbTiO₃ and Sn₂P₂S₆.", "The values leave out spin–orbit coupling.", "The remaining notes are on the crystal's structure and ground state.", "The gap in r²SCAN is typically 20 to 30% too narrow, by our tests."], "structure": {"cell": {"a": 6.851, "b": 7.158, "c": 7.808, "alpha": 76.76, "beta": 77.17, "gamma": 72.99}, "sites": [["Sn", "1a", 0, 0, 0], ["Sn", "1a", 0.003, 0.0504, 0.5154], ["Sn", "1a", 0.1807, 0.5266, 0.3263], ["Sn", "1a", 0.5665, 0.9472, 0.8605], ["Sn", "1a", 0.6698, 0.468, 0.648], ["Sn", "1a", 0.7456, 0.4684, 0.179], ["B", "1a", 0.0379, 0.6313, 0.7962], ["B", "1a", 0.1864, 0.2974, 0.6969], ["B", "1a", 0.1968, 0.3375, 1.0013], ["B", "1a", 0.4974, 0.8446, 0.3984], ["B", "1a", 0.5226, 0.1455, 0.1619], ["B", "1a", 0.533, 0.1466, 0.4837], ["O", "1a", 0.0143, 0.259, 0.0804], ["O", "1a", 0.0453, 0.1679, 0.7296], ["O", "1a", 0.0676, 0.5101, 0.6732], ["O", "1a", 0.1181, 0.5547, 0.9507], ["O", "1a", 0.3061, 0.2517, 0.8409], ["O", "1a", 0.3227, 0.2792, 0.521], ["O", "1a", 0.3335, 0.3052, 0.1322], ["O", "1a", 0.4745, 0.9525, 0.2322], ["O", "1a", 0.5006, 0.6479, 0.4407], ["O", "1a", 0.5268, 0.9387, 0.5238], ["O", "1a", 0.6173, 0.2021, 0.2935], ["O", "1a", 0.6654, 0.1646, 0.6024], ["O", "1a", 0.6719, 0.1241, 0.9962], ["O", "1a", 0.903, 0.4072, 0.4052], ["O", "1a", 0.9259, 0.8256, 0.7657]], "relaxed_in": "r²SCAN", "starting_structure": "a guess, made by putting other elements into another crystal's structure, and relaxing or resizing it with learned potentials"}, "values": {"powder_d_pm_per_V": 2.32, "largest_d_with_pump_and_harmonic_polarised_alike_pm_per_V": 3.75, "light_polarised_for_that_d": "at θ = 23° from z and φ = 163° from x", "d_pm_per_V": {"d11": 3.23, "d33": -2.9, "d12": -1.52, "d13": 1.31, "d22": -1.13, "d16": 0.81, "d14": 0.57, "d32": 0.57, "d23": -0.44, "d31": 0.29}, "refractive_indices_for_light_polarised": {"at θ = 78° from z and φ = −163° from x": 2.044, "at θ = 46° from z and φ = 96° from x": 2.071, "at θ = 46° from z and φ = −61° from x": 2.097}, "miller_ratio_pm_per_V": 0.065}, "ground_state": {"method": "r²SCAN", "program": "dft", "energy_above_hull_meV_per_atom": 31, "magnetic_order": "none"}, "notes_on_the_results": {"notes": ["Miller's ratio is the powder's d over the cube of the mean linear susceptibility. The run bounds its own numerical error at 0.01 pm/V in an entry of d."]}, "run_times": {"this_property": ["r²SCAN DFPT Raman tensors and χ⁽²⁾ with their ground state (27 atoms, 48 k-points, further k-points of its own for the field's response): 8.1 min on 16 vCPUs (Intel Xeon)."]}}